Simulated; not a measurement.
{"formula": "Ba3Sn2As4", "space_group": "P2_1/c", "property": "effective masses", "method": {"name": "r²SCAN+rVV10 without spin–orbit coupling or phonons, as the bare bands' conductivity masses, averaged over each edge's carriers at 300 K", "program": "The DFT code and BoltzTraP2 26.3.1", "known_error": "In our tests against HSE06 with spin–orbit coupling, r²SCAN's mean masses were 8% off for the electrons of 12 semiconductors and 13% off for the holes of nine, which were mostly too light."}, "notes": ["A carrier's mass is the harmonic mean over directions.", "The distance to the next band is the least at one k-point, among the states within 0.1 eV of the edge.", "Spin–orbit coupling on its heavy atoms can change the masses markedly.", "Coordinates of k are in the reciprocal axes of the conventional cell."], "caution": "The crystal's structure or ground state is in some doubt; see the notes after the results.", "structure": {"cell": {"a": 8.075, "b": 19.899, "c": 7.948, "beta": 112.35}, "sites": [["Ba", "4e", 0.2116, 0.1827, 0.0083], ["Ba", "4e", 0.2588, 0.0646, 0.5122], ["Ba", "4e", 0.2623, 0.5604, 0.5068], ["Sn", "4e", 0.2097, 0.6231, 0.0239], ["Sn", "4e", 0.3154, 0.7416, 0.8996], ["As", "4e", 0.0004, 0.5539, 0.7496], ["As", "4e", 0.0357, 0.6827, 0.2153], ["As", "4e", 0.4881, 0.1999, 0.7852], ["As", "4e", 0.4978, 0.5645, 0.246]], "relaxed_in": "r²SCAN+rVV10", "starting_structure": "a measured one from the Crystallography Open Database"}, "values": {"electron_mass_mₑ": 0.67, "electron_masses_by_direction_mₑ": {"at 19° from a": 0.41, "at 19° from the normal to the ab plane": 0.62, "along b": 2.5}, "electron_density_of_states_mass_mₑ": 1.4, "effective_density_of_conduction_states_at_300_K_per_cm3": 4.1e+19, "conduction_bottom_at": "near k = (0.49, 0.08, −0.45)", "distance_to_the_next_conduction_band_eV": 0.0, "hole_mass_mₑ": 1.3, "hole_masses_by_direction_mₑ": {"at 17° from a": 0.91, "along b": 1.3, "at 17° from the normal to the ab plane": 1.9}, "hole_density_of_states_mass_mₑ": 1.5, "effective_density_of_valence_states_at_300_K_per_cm3": 4.8e+19, "valence_top_at": "Γ", "distance_to_the_next_valence_band_eV": 0.0}, "ground_state": {"method": "r²SCAN+rVV10", "program": "dft", "energy_above_hull_meV_per_atom": 0, "magnetic_order": "none"}, "notes_on_the_results": {"notes": ["The remaining notes are on the crystal's structure and ground state.", "Learned potentials relaxed some other structures of this formula and put them higher, and DFT didn't calculate them, so one may still be lower.", "At its size, the gap in r²SCAN+rVV10 is typically 20 to 40% too narrow, by our tests, and can be under half the real one."]}, "run_times": {"this_property": ["r²SCAN+rVV10 single point with band energies, 7 runs (36 atoms, 20 k-points): from 20 s (bands at 2 k-points) to 7.0 min (bands at 259 k-points) on 16 vCPUs, summing to 21 min.", "BoltzTraP2, band interpolation and Boltzmann transport (36 atoms, 11 bands, 669 irreducible k-points): 12 s on 4 vCPUs (AMD EPYC).", "Together these used 5.5 vCPU-hours."]}}